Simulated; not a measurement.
{"formula": "C16H13BF2O3", "space_group": "P-1", "property": "band gap", "method": {"name": "HSE06, without phonons or spin–orbit coupling, but for the values that name the coupling", "program": "dft", "known_error": ""}, "notes": ["Coordinates of k are in the reciprocal axes of the conventional cell."], "caution": "The crystal's structure or ground state is in some doubt; see the notes after the results.", "structure": {"cell": {"a": 7.498, "b": 8.806, "c": 10.733, "alpha": 74.32, "beta": 80.76, "gamma": 70.6}, "sites": [["C", "2i", 0.0141, 0.2377, 0.3842], ["C", "2i", 0.0229, 0.5197, 0.1929], ["C", "2i", 0.0878, 0.465, 0.6932], ["C", "2i", 0.0945, 0.6062, 0.5945], ["C", "2i", 0.1241, 0.2205, 0.2698], ["C", "2i", 0.1281, 0.3624, 0.1726], ["C", "2i", 0.1973, 0.9846, 0.7869], ["C", "2i", 0.2124, 0.5958, 0.4744], ["C", "2i", 0.235, 0.8318, 0.8753], ["C", "2i", 0.2756, 0.9954, 0.6594], ["C", "2i", 0.3173, 0.2015, 0.0262], ["C", "2i", 0.3377, 0.4485, 0.4482], ["C", "2i", 0.3524, 0.6905, 0.8371], ["C", "2i", 0.3938, 0.8555, 0.6204], ["C", "2i", 0.4399, 0.4485, 0.3285], ["C", "2i", 0.4348, 0.7014, 0.7095], ["H", "2i", 0.0082, 0.1285, 0.4588], ["H", "2i", 0.0294, 0.6272, 0.1162], ["H", "2i", 0.1036, 0.0943, 0.8165], ["H", "2i", 0.171, 0.3425, 0.6811], ["H", "2i", 0.1757, 0.8234, 0.9749], ["H", "2i", 0.2039, 0.0983, 0.2557], ["H", "2i", 0.2136, 0.1362, 0.0342], ["H", "2i", 0.2425, 0.1136, 0.5895], ["H", "2i", 0.3545, 0.3347, 0.5212], ["H", "2i", 0.3811, 0.5714, 0.9056], ["H", "2i", 0.3779, 0.2283, 0.9267], ["H", "2i", 0.4289, 0.1257, 0.0908], ["H", "2i", 0.4499, 0.8662, 0.52], ["B", "2i", 0.3304, 0.7492, 0.2716], ["O", "2i", 0.1956, 0.7358, 0.3879], ["O", "2i", 0.2269, 0.3595, 0.0571], ["O", "2i", 0.4272, 0.5866, 0.2405], ["F", "2i", 0.232, 0.8539, 0.1674], ["F", "2i", 0.4659, 0.8123, 0.2955]], "relaxed_in": "r²SCAN+rVV10", "starting_structure": "a measured one from the Crystallography Open Database"}, "values": {"band_gap_eV": 2.47, "gap_type": "indirect", "valence_top_at": "zone-boundary point k = (0.5, 0.5, 0)", "conduction_bottom_at": "zone-boundary point k = (0, 0.5, 0.5)", "least_direct_gap_eV": 2.56, "least_direct_gap_at": "zone-boundary point k = (0, 0.5, 0.5)", "band_gap_with_spin_orbit_eV": 2.47}, "ground_state": {"method": "r²SCAN+rVV10", "program": "dft", "energy_above_hull_meV_per_atom": 177, "band_gap_eV": 1.9, "magnetic_order": "none"}, "notes_on_the_results": {"notes": ["Spin–orbit coupling doesn't change the gap in r²SCAN on this structure, and so is taken not to change HSE06's.", "The remaining notes are on the crystal's structure and ground state.", "Its volume ends 10% smaller and its cell's a ends 7% shorter than in the measured structure from which it began. The calculation leaves out thermal and zero-point expansion."]}, "run_times": {"this_property": ["HSE06 single point with band energies (70 atoms, 18 k-points, bands at 6 k-points): 91 s on 32 vCPUs (Intel Xeon).", "r²SCAN single point, 2 runs (70 atoms): 10 s (18 k-points) and 20 s (60 k-points) on 16 vCPUs.", "r²SCAN single point with band energies, 3 runs (70 atoms, 18 k-points): from 17 s (bands at 15 k-points) to 65 s (bands at 96 k-points) on 16 vCPUs (Intel Xeon), summing to 1.8 min.", "r²SCAN+SOC single point with band energies (70 atoms, 18 k-points, with a search for the band edges over many further k-points): 62 s on 16 vCPUs (Intel Xeon).", "Together these used 1.7 vCPU-hours.", "Of these, the runs added for a study of the band edges with spin–orbit coupling (methods run: r²SCAN, r²SCAN+SOC) used 54 vCPU-minutes.", "A calculation may also rest on runs that weren't added for it."]}}